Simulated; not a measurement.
{"formula": "BaY2Si2O7F2", "space_group": "P-1", "property": "point defect", "of": {"defect": "Zr on Y's site", "site": ["Y", "2i", 0.1729, 0.2017, 0.624]}, "method": {"name": "HSE06 supercell at one k-point, with the atoms held where r²SCAN left them after a search in PBEsol, and corrected for its size", "program": "VASP 6.6.1, with our DFT code for the band gap and the permittivities, and pydefect 0.10.1 for the correction"}, "notes": ["Where Zr has a partly filled d or f shell, its levels are less sure, since its structures and spins come from semilocal functionals, and a hybrid too can misplace such a shell.", "Each charge's spin was chosen at a k-point that splits degenerate levels, and in PBEsol unless another came close there, so a higher one may be the true one. Only the nearest neighbours are listed, so longer bonds may be left out.", "The remaining notes are on the crystal's structure and ground state.", "The gap in r²SCAN is typically 20 to 30% too narrow, by our tests."], "caution": "Some of these results are doubtful; see the notes after them.", "values": {"host_band_gap_eV": 6.93, "stable_charges": [1, 0, -1], "transition_levels": [{"charges": "+1/0", "above_valence_band_eV": 5.07, "below_conduction_band_eV": 1.86}, {"charges": "0/-1", "above_valence_band_eV": 6.21, "below_conduction_band_eV": 0.72}]}, "structure": {"cell": {"a": 5.168, "b": 6.842, "c": 11.744, "alpha": 92.96, "beta": 102.14, "gamma": 111.48}, "sites": [["Ba", "2i", 0.094, 0.3803, 0.2497], ["Y", "2i", 0.1729, 0.2017, 0.624], ["Y", "2i", 0.3166, 0.1948, 0.9559], ["Si", "2i", 0.2722, 0.9321, 0.218], ["Si", "2i", 0.372, 0.7516, 0.5656], ["O", "2i", 0.0215, 0.2737, 0.7909], ["O", "2i", 0.1272, 0.8534, 0.5558], ["O", "2i", 0.1722, 0.0587, 0.1168], ["O", "2i", 0.2942, 0.554, 0.6399], ["O", "2i", 0.3171, 0.0689, 0.3476], ["O", "2i", 0.4253, 0.7027, 0.4395], ["O", "2i", 0.448, 0.1183, 0.7846], ["F", "2i", 0.2862, 0.8261, 0.9457], ["F", "2i", 0.346, 0.4817, 0.0705]], "relaxed_in": "r²SCAN", "starting_structure": "a measured one from the Crystallography Open Database"}, "ground_state": {"method": "r²SCAN", "program": "our DFT code", "energy_above_hull_meV_per_atom": 0, "magnetic_order": "none"}, "notes_on_the_results": {"notes": ["Charges from +1 to −1 were calculated, in a supercell of 84 atoms whose images lie 10.0 Å apart. There, at one mean-value k-point, away from Γ, VASP relaxed 13 defect structures with PBEsol, and then, with r²SCAN, the best at each charge that the defect held. A relaxation stops, often at its first step in the second functional, once it is predicted to gain under 4 meV more in the first or 8 meV in the second, and that gain is counted. One that runs out of steps may have up to 50 meV left. The size correction (after Kumagai and Oba) uses a static permittivity of 9.1 to 10.8 by axis. Of two sites it is on the one that is lowest at a charge of +1, by 0.24 eV in PBEsol. Its other charges were started only there, and on another site its levels may differ.", "VASP then ran HSE06 on three of the defect's structures and on the perfect cell, with the atoms held. Those are the states that were stable in r²SCAN or might become so, with any other spin that lay lowest in PBEsol but that neither of the two could hold, and the hybrid hasn't tested any other charge. The valence-band top is the perfect cell's highest level, moved by r²SCAN's step from its k-point to the true top, and the gap of 6.9 eV is HSE06's by our DFT code.", "As the Fermi level rises through the gap, the defect's charge goes from +1 to 0, then −1. (+1/0) lies 5.07 eV above the valence-band top and 1.86 eV below the conduction-band bottom. (0/−1) lies 6.21 eV above the valence-band top and 0.72 eV below the conduction-band bottom.", "Counting from the valence-band top, the study from r²SCAN's energies, in the same gap, has (+1/0) at 5.12 eV; (0/−1) at 6.14 eV.", "At a charge of +1, it has 7 O at 2.06 to 2.64 Å, where Y had 7 O at 2.24 to 2.63 Å. At a charge of 0, with one unpaired electron and 89% of the atoms' spin on one Zr, it has 7 O at 2.11 to 2.71 Å, where Y had 7 O at 2.24 to 2.63 Å. At a charge of −1, with two unpaired electrons and 89% of the atoms' spin on one Zr, it has 7 O at 2.25 to 2.65 Å, where Y had 7 O at 2.24 to 2.63 Å.", "HSE06 often makes so wide a gap too narrow, by a few tenths of an eV or, in the widest, by over 2 eV, so levels may lie further from one edge or both than is given, and one just inside the true gap may be missed."], "on_the_method": {"known_error": "Twenty donors' levels were 0.13 eV from measured ones on average, but the eight deeper than 0.1 eV were 0.3 off and the worst 1.2."}}, "run_times": {"this_property": ["Our DFT code, r²SCAN single point (28 atoms, 30 k-points): 21 s on 4 vCPUs (Intel Xeon Platinum 8488C).", "Our DFT code, HSE06 single point with band energies (28 atoms, 18 k-points, bands at 1 k-point): 2.9 min on 16 vCPUs (AMD EPYC).", "Our DFT code, r²SCAN single point with band energies (28 atoms, 72 k-points, bands at 4 k-points): 14 s on 16 vCPUs (AMD EPYC).", "Our DFT code, r²SCAN DFPT Γ-point phonons, permittivity and Born charges with their ground state (28 atoms, 30 k-points, further k-points of its own for the field's response): 90 s on 16 vCPUs (AMD EPYC).", "pydefect, finite-size charge corrections, 14 runs: 2 to 4 s each on 4 vCPUs, summing to 34 s.", "Its runs, timed or not, include those on the perfect crystal, and the semilocal search for the defect's structures."]}}